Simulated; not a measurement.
{"formula": "NpTaO4", "space_group": "P2/c", "property": "magnetic ground state among collinear orders", "method": {"name": "r²SCAN+U (U = 1 eV on Np)", "program": "dft", "known_error": "Our tests don't give its error for the magnetic order of a compound of Np or Pu, and it can choose the wrong order, or give one to a crystal that really has none."}, "notes": ["The moments are spins alone, and a site's is that within a sphere whose radius is about 0.4 of its atom's shortest bond.", "The values with spin–orbit coupling rest on a further run, with no atom moved and the spins started along c. All the others leave it out. A small change in an actinide's spin doesn't show that the coupling matters little.", "The moments on neptunium are the spins alone, without the orbital moment, which opposes the spin and is usually as large or larger. The real moments on neptunium, and their order, may be quite different, or they may vanish.", "With spin–orbit coupling a gap in r²SCAN+U is usually too narrow, so it needn't be nearer the real one than the gap without."], "caution": "Some of these results are doubtful; see the notes after them.", "values": {"magnetic_order": "antiferromagnetic", "kind_of_order_is_decided_in_this_method": true, "net_moment_μB_per_formula_unit": 0.0, "site_moments_μB": {"Np": [3.42, -3.42]}, "with_spin_orbit": {"sizes_of_spin_moments_μB": {"Np": 3.29}}, "without_it_on_the_same_k_points": {"sizes_of_spin_moments_μB": {"Np": 3.42}}, "list_of_orders": [{"order": "spins opposed in none of the Np–Np pairs at 3.76 Å, all at 4.09 Å and none at 5.27 Å", "energy_meV_per_magnetic_atom": -3.7}, {"order": "the ground state's order (spins opposed in all of the Np–Np pairs at 3.76 Å, all at 4.09 Å and none at 5.27 Å)", "energy_meV_per_magnetic_atom": -3.6}, {"order": "spins opposed in all of the Np–Np pairs at 3.76 Å, all at 4.09 Å and all at 5.27 Å", "energy_meV_per_magnetic_atom": -3.1}, {"order": "spins opposed in none of the Np–Np pairs at 3.76 Å, all at 4.09 Å and all at 5.27 Å", "energy_meV_per_magnetic_atom": -3.0}, {"order": "parallel spins", "energy_meV_per_magnetic_atom": 0}]}, "structure": {"cell": {"a": 5.273, "b": 5.636, "c": 5.459, "beta": 97.13}, "sites": [["Np", "2e", 0, 0.2293, 0.25], ["Ta", "2f", 0.5, 0.681, 0.25], ["O", "4g", 0.2571, 0.0962, 0.6149], ["O", "4g", 0.2784, 0.4358, 0.9962]], "relaxed_in": "r²SCAN+U (U = 1 eV on Np)", "starting_structure": "a calculated one from the Open Quantum Materials Database"}, "ground_state": {"method": "r²SCAN+U", "program": "dft", "energy_above_hull_meV_per_atom": 0}, "notes_on_the_results": {"notes": ["By their coarse meshes of k-points, the list's energies can be several meV off.", "Spins are opposed in all of the Np–Np pairs at 3.76 Å and in all at 4.09 Å. The spins form alternating (001) layers, 2.7 Å apart.", "This is the lowest state found from 12 collinear starts. The list's distances and energies, per Np, are from rougher runs with fewer k-points, on the structure relaxed from parallel spins. With the full k-points, and relaxed only where that promised a gain, this state lies 3.8 meV per Np below parallel spins. Relaxing this order promised next to no gain, so its structure is the one to which the parallel start relaxed. The order that is lowest in the list has no final run to set against this one, so the pattern of the opposed spins is in doubt. The list leaves out further states, from −2.1 up.", "The electrons with a U may settle in several states, and this is the lowest that a search found in this cell."]}}